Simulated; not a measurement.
{"formula": "InAl2Sb3", "space_group": "Cc", "property": "point defect", "of": {"defect": "O on Sb's site", "site": ["Sb", "4a", 0.1344, 0.0909, 0.3869]}, "method": {"name": "r²SCAN+rVV10 supercell at one k-point, searched from several starting structures in PBEsol, corrected for its size, and set against HSE06's band edges", "program": "VASP 6.6.1, with our DFT code for the band edges and the permittivity, and pydefect 0.10.1 for the correction", "known_error": "Twenty donors' levels were 0.15 eV from measured ones on average, but the seven deeper than 0.1 eV were 0.4 off and the worst 1.4; formation energies were 0.5 eV off for Schottky and Frenkel pairs, nearly all in halides, and a like calculation of neutral oxygen vacancies was 0.8 eV off."}, "notes": ["Charges from +1 to −3 were calculated, in a supercell of 48 atoms whose images lie 11.7 Å apart. There, at one mean-value k-point, away from Γ, VASP relaxed 21 defect structures with PBEsol, and then, with r²SCAN+rVV10, the best at each charge that the defect held. A relaxation stops, often at its first step in the second functional, once it is predicted to gain under 4 meV more in the first or 8 meV in the second, and that gain is counted. One that runs out of steps may have up to 50 meV left. The size correction (after Kumagai and Oba) uses a static permittivity of 12.8 to 12.9 by axis. Of three sites it is on the one that is lowest at a charge of +1, by 0.24 and 0.25 eV in PBEsol. Its other charges were started only there, and on another site its levels may differ.", "O₂ is taken as no richer than at 1000 K and 1 bar, and all else is at 0 K.", "The remaining notes are on the crystal's structure and ground state.", "The gap in r²SCAN+rVV10 is typically 20 to 30% too narrow, by our tests.", "With spin–orbit coupling a gap in r²SCAN+rVV10 is usually too narrow, so it needn't be nearer the real one than the gap without."], "caution": "Some of these results are doubtful; see the notes after them.", "values": {"host_band_gap_eV": 1.62, "stable_charges": [1, -1, -3], "further_charges_may_be_stable": true, "transition_levels": [{"charges": "+1/-1", "above_valence_band_eV": 0.38, "below_conduction_band_eV": 1.23}, {"charges": "-1/-3", "above_valence_band_eV": 1.5, "below_conduction_band_eV": 0.12}], "formation_energy_with_fermi_level_at_valence_band_top_eV": {"+1": 2.61, "-1": 3.37, "-2": 4.88, "-3": 6.36}, "formation_energy_with_fermi_level_in_mid_gap_eV": 2.56, "growth_for_these_energies": {"favours_the_defect": "most", "chemical_potentials_from_elements_at_0_K_eV": {"O": -5.57, "Sb": -0.41}, "in_equilibrium_with": ["elemental In", "solid AlSb from the Materials Project", "solid InAlSb₂ from Alexandria", "solid Al₂O₃ from the Materials Project"]}}, "structure": {"cell": {"a": 7.675, "b": 13.308, "c": 7.675, "beta": 109.31}, "sites": [["In", "4a", 0, 0.0856, 0], ["Al", "4a", 0.0003, 0.253, 0.5006], ["Al", "4a", 0.0006, 0.4171, 1.0001], ["Sb", "4a", 0.1111, 0.4177, 0.3686], ["Sb", "4a", 0.1311, 0.2583, 0.8701], ["Sb", "4a", 0.1344, 0.0909, 0.3869]], "relaxed_in": "r²SCAN+rVV10", "starting_structure": "a calculated one from the Alexandria database"}, "ground_state": {"method": "r²SCAN+rVV10", "program": "our DFT code", "energy_above_hull_meV_per_atom": 1, "magnetic_order": "none"}, "notes_on_the_results": {"notes": ["Aligned by the mean electrostatic potential, HSE06's valence-band top lies 0.18 eV below r²SCAN+rVV10's, and its conduction-band bottom 0.12 eV above r²SCAN+rVV10's, whose gap is 1.32 eV with the supercell's settings. These values leave out spin–orbit coupling, which narrows the ground state's gap by 0.21 eV. Unless it is said below, a deep level stays put while those edges move, so its depth changes by that edge's shift.", "The level (+1/−1) takes more than one electron at once (negative U), and there the charge 0 lies 0.35 eV higher by a hydrogen-like estimate. The level (−1/−3) takes more than one electron at once, but there the charge −2 lies 0.01 eV higher, so near that a negative U isn't shown.", "At a charge of +1, it has 2 Al at 1.75 Å, where Sb had 2 Al at 2.66 Å and 2 In at 2.81 Å (of which 2 In are now 3.55 to 3.92 Å away), and lies 0.8 Å off the site. At a charge of −1, it has 2 Al at 1.75 Å, where Sb had 2 Al at 2.66 Å and 2 In at 2.81 Å (of which 2 In are now 3.04 to 3.33 Å away), and lies 1.1 Å off the site, and 2 In atoms have moved 0.6 to 0.8 Å towards the defect's site. At a charge of −3, it has 2 Al at 1.72 to 1.74 Å, where Sb had 2 Al at 2.66 Å and 2 In at 2.81 Å (of which 2 In are now 3.07 to 3.31 Å away), and lies 1.4 Å off the site, and one In atom has moved 1.1 Å towards the defect's site.", "These energies put the crystal 1 meV per atom above its competing phases of other formulas, which is within the functional's error, so it is taken as level with them, which narrows the chemical potentials' range or fixes them.", "That near the conduction-band bottom, and at so high a charge, (−1/−3) may not lie in the gap at all, given the error of the correction for the cell's size.", "The size correction reaches 1.6 eV, so the energy at a charge of −3 is less sure. Only the nearest neighbours are listed, so longer bonds may be left out."]}, "run_times": {"this_property": ["Our DFT code, r²SCAN single point, 2 runs (12 atoms): 11 s (3×3×3 k-mesh) and 29 s (5×5×5 k-mesh) on 4 vCPUs (AMD EPYC).", "Our DFT code, r²SCAN single point with band energies (12 atoms, 3×3×3 k-mesh, bands at 72 k-points): 20 s on 16 vCPUs (AMD EPYC).", "Our DFT code, r²SCAN single point with band energies, 3 runs (12 atoms): from 13 s (3×3×3 k-mesh, bands at 8 k-points) to 20 s (4×4×4 k-mesh, bands at 4 k-points) on 4 vCPUs (AMD EPYC), summing to 53 s.", "Our DFT code, HSE06 single point with band energies (12 atoms, 36 k-points, bands at 2 k-points): 2.5 min on 16 vCPUs (AMD EPYC).", "Our DFT code, r²SCAN DFPT Γ-point phonons, permittivity and Born charges with their ground state (12 atoms, 4×4×4 k-mesh, 6×6×6 k-mesh for the density and further k-points of its own for the field's response): 7.3 min on 16 vCPUs (AMD EPYC).", "pydefect, finite-size charge corrections, 22 runs: 2 to 3 s each on 4 vCPUs (AMD EPYC), summing to 47 s.", "Its runs, timed or not, include those on the perfect crystal, and any on an element, but not those behind its hull of competing phases."]}}